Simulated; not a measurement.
{"formula": "BaSn2O3", "space_group": "C2/m", "property": "spontaneous polarisation and its reversal", "method": {"name": "the symmetry of the structure as r²SCAN+rVV10 relaxed it, within 0.03 Å", "program": "dft", "known_error": "A shallow polar well can be lost in this method, as that of SbSI, a real ferroelectric, was in our tests."}, "notes": ["The values leave out spin–orbit coupling."], "caution": "The crystal's structure or ground state is in some doubt; see the notes after the results.", "values": {"spontaneous_polarisation_μC_per_cm2": 0}, "structure": {"cell": {"a": 10.426, "b": 5.824, "c": 7.889, "beta": 101.26}, "sites": [["Ba", "4i", 0.1813, 0, 0.1084], ["Sn", "4i", 0.1266, 0, 0.6527], ["Sn", "4i", 0.4455, 0, 0.6823], ["O", "4i", 0.3026, 0, 0.8373], ["O", "8j", 0.0616, 0.2419, 0.8102]], "relaxed_in": "r²SCAN+rVV10", "starting_structure": "a calculated one from the Open Quantum Materials Database"}, "ground_state": {"method": "r²SCAN+rVV10", "program": "dft", "energy_above_hull_meV_per_atom": 145, "magnetic_order": "none"}, "notes_on_the_results": {"notes": ["The polar starting structure relaxes into one that isn't polar, and so has nothing to reverse.", "The remaining notes are on the crystal's structure and ground state.", "The crystal's relaxation began in space group C2 with 12 atoms in the primitive cell, and ended within 0.03 Å of the higher symmetry of space group C2/m.", "Another structure of this formula, one from OQMD in space group C2/c, lies 33 meV per atom below the crystal.", "In r²SCAN+rVV10, a gap as narrow as this crystal's is often half the real one, or less."]}}